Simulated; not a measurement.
{"formula": "Ba2CaPaO6", "space_group": "P2_1/c", "property": "band gap", "method": {"name": "HSE06, without phonons or spin–orbit coupling", "program": "dft", "known_error": "We have no test on such magnets, and in our tests on 44 magnetic insulators of 3d metals HSE06 missed the measured gap by 0.7 eV on average."}, "notes": ["The least direct gap is taken within one spin.", "Spin–orbit coupling, which is left out, may narrow this gap, as it does those of UO₃'s forms by 0.4 to 1.0 eV (Wei et al., 2025).", "Without it, HSE06's gaps for four of those are 0.3 to 1.3 eV wider than the measured ones.", "HSE06's band edges were sought on its k-mesh, at points where the ground state's bands lie at or near their edges, and where its own levels pointed to a narrower gap. So a place that symmetry doesn't fix is usually taken from those bands, and is only rough.", "HSE06 with spin–orbit coupling isn't set up here for magnets.", "Coordinates of k are in the reciprocal axes of the conventional cell.", "The remaining notes are on the crystal's structure and ground state.", "Few compounds of Pa have been made, so a missing competing phase is likelier than usual.", "Without a U, r²SCAN can turn an insulating oxide or halide with moments into a metal.", "r²SCAN can give a metal moments that are too large, or that the real one lacks, and can choose the wrong order."], "caution": "The crystal's structure or ground state is in some doubt; see the notes after the results.", "values": {"band_gap_eV": 0.11, "gap_type": "indirect", "valence_top_at": "near k = (0.31, 0.31, −0.41)", "conduction_bottom_at": "near k = (0.48, 0.01, −0.59)", "least_direct_gap_eV": 0.2, "least_direct_gap_at": "near k = (0.47, 0.01, −0.55)", "band_gap_with_spin_orbit_eV": null, "sizes_of_the_largest_moments_within_atomic_spheres_μB": {"O": 0.17}}, "structure": {"cell": {"a": 6.247, "b": 6.126, "c": 10.797, "beta": 125.68}, "sites": [["Ba", "4e", 0.2553, 0.0142, 0.7472], ["Ca", "2a", 0, 0, 0], ["Pa", "2d", 0.5, 0, 0.5], ["O", "4e", 0.1823, 0.0112, 0.2608], ["O", "4e", 0.2887, 0.7235, 0.0443], ["O", "4e", 0.323, 0.2452, 0.0477]], "relaxed_in": "r²SCAN", "starting_structure": "a guess, made by putting other elements into another crystal's structure, and relaxing or resizing it with learned potentials"}, "ground_state": {"method": "r²SCAN", "program": "dft", "energy_above_hull_meV_per_atom": 49, "band_gap_eV": 0.0, "band_gap_with_spin_orbit_eV": 0.0, "magnetic_order": "ferromagnetic", "kind_of_order_is_decided_in_this_method": false}, "notes_on_the_results": {"notes": ["Both edges belong to the minority spin.", "The remaining notes are on the crystal's structure and ground state.", "The magnetic order is undecided, since a rougher run with opposed spins, which are slight within the atomic spheres, ended near or below parallel spins and wasn't followed up.", "Spin–orbit coupling takes the ground state's density of states at the Fermi level from 0.45 to 0.62 per eV per atom. So large a change may come from a sharp peak, and is then unreliable.", "Spin–orbit coupling takes the ground state's largest spin moment from 0.15 to 0.07 μB."]}, "run_times": {"this_property": ["HSE06 single point with band energies, 7 runs (20 atoms, 48 k-points, spin-polarised): from 14 min to 22 min (both of those: bands at 10 k-points) on 16 vCPUs, summing to 2.0 h.", "PBEsol+U single point (20 atoms, 8 k-points, spin-polarised): 7 s on 4 vCPUs (AMD EPYC).", "HSE06 single point (20 atoms, 48 k-points, spin-polarised): 12 min on 16 vCPUs (Intel Xeon).", "Together these used 36 vCPU-hours."]}}